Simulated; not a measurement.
{"formula": "LaNi3Si2", "space_group": "P6_3/mmc", "property": "electric field gradients and quadrupole couplings", "method": {"name": "r²SCAN", "program": "our DFT code", "known_error": "In our tests on 74 crystals, 83 quadrupole couplings of various elements lay typically 10% from the measured ones, and within 25% four times in five, though small ones can be far off."}, "notes": ["The gradients are for atoms at rest. Vzz is the tensor's principal value of largest size. A coupling is the size of eQVzz/h, for the isotope's tabulated quadrupole moment Q (Stone, IAEA, INDC(NDS)-0833, 2021). A site's number counts its element's sites in the structure's order."], "caution": "Some of these results are doubtful; see the notes after them.", "values": {"sites": {"La": {"Vzz_1e21_V_per_m2": -7.75, "asymmetry": 0.0, "Vzz_axis": "along c (towards a neighbouring Ni)", "isotope": "139La", "quadrupole_coupling_size_MHz": 38.6, "highest_NQR_line_MHz": 8.27}, "Ni1": {"Vzz_1e21_V_per_m2": 1.61, "asymmetry": 0.0, "isotope": "61Ni", "quadrupole_coupling_size_MHz": 6.3, "highest_NQR_line_MHz": 3.15}, "Ni2": {"Vzz_1e21_V_per_m2": 1.31, "asymmetry": 0.0, "isotope": "61Ni", "quadrupole_coupling_size_MHz": 5.14, "highest_NQR_line_MHz": 2.57}, "Si": {"Vzz_1e21_V_per_m2": 0.5, "asymmetry": 0.0}}}, "structure": {"cell": {"a": 3.947, "c": 13.699}, "sites": [["La", "2b", 0, 0, 0.25], ["Ni", "2a", 0, 0, 0], ["Ni", "4f", "1/3", "2/3", 0.0755], ["Si", "4f", "1/3", "2/3", 0.5928]], "relaxed_in": "r²SCAN", "starting_structure": "a calculated one from the Alexandria database"}, "ground_state": {"method": "r²SCAN", "program": "our DFT code", "energy_above_hull_meV_per_atom": 29, "magnetic_order": "none"}, "notes_on_the_results": {"notes": ["The gradient at Ni1 and Ni2 is less sure than the known error says. In our repeats of gradients over 0.3 × 10²¹ V/m² that passed our other checks, our DFT code's and VASP's sizes differed by over a quarter at 17 of 48 sites of Ni and 12 of 44 of Ir, against 4% of all others.", "At Ni1, Ni2 and Si, a coarser mesh of k-points may change the gradient by up to a quarter, or by 0.04 × 10²¹ V/m² where it is small."]}, "run_times": {"this_property": ["Our DFT code, r²SCAN single point with electric field gradients (12 atoms, 1,280 k-points): 12 s on 16 vCPUs (AMD EPYC).", "Our DFT code, r²SCAN single point with electric field gradients (12 atoms, 676 k-points): 29 s on 4 vCPUs (AMD EPYC).", "Together these used 5.1 vCPU-minutes."]}}